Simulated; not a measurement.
{"formula": "BiSiF7", "space_group": "P2_1", "property": "band gap under pressure", "method": {"name": "r²SCAN, from cells of slightly less and more volume with the shape and atoms relaxed, at 0 K", "program": "dft", "known_error": "In our tests of r²SCAN on nine mostly stiff crystals without moments, the gap's dE/d ln V was on average 1.0 eV from the measured one and its dE/dP 7 meV per GPa, though a soft crystal's error per GPa can be many times that."}, "notes": ["The slopes leave out spin–orbit coupling, which can change them.", "The remaining notes are on the crystal's structure and ground state.", "Without spin–orbit coupling, the gap in r²SCAN of a compound of Pb, Bi or Po can be far wider than the real one, as it is in PbTe and Bi₂Te₃.", "With spin–orbit coupling a gap in r²SCAN is usually too narrow, so it needn't be nearer the real one than the gap without."], "caution": "Some of these results are doubtful; see the notes after them.", "structure": {"cell": {"a": 5.915, "b": 5.185, "c": 7.864, "beta": 100.4}, "sites": [["Bi", "2a", 0.1689, 0, 0.1841], ["Si", "2a", 0.2996, 0.0233, 0.7174], ["F", "2a", 0.0681, 0.8357, 0.7176], ["F", "2a", 0.1031, 0.6301, 0.0387], ["F", "2a", 0.127, 0.2921, 0.7105], ["F", "2a", 0.2535, 0.0156, 0.5013], ["F", "2a", 0.3488, 0.0452, 0.9386], ["F", "2a", 0.4739, 0.7227, 0.2852], ["F", "2a", 0.4752, 0.7674, 0.732]], "relaxed_in": "r²SCAN", "starting_structure": "a guess, made by putting other elements into another crystal's structure, and relaxing or resizing it with learned potentials"}, "values": {"gap_slope_with_pressure_meV_per_GPa": -29.8, "gap_slope_with_log_volume_eV": 1.35, "least_direct_gap_slope_with_log_volume_eV": null, "hydrostatic_bulk_modulus_GPa": 45.4}, "ground_state": {"method": "r²SCAN", "program": "dft", "energy_above_hull_meV_per_atom": 0, "band_gap_eV": 6.17, "band_gap_with_spin_orbit_eV": 5.03, "magnetic_order": "none"}, "notes_on_the_results": {"notes": ["With 2% less and more volume (steps of 0.02 in ln V), and the shape and atoms relaxed, the pressure changes by +0.91 and −0.90 GPa, which is a bulk modulus of 45.4 GPa. Each 1% of volume changes a by 0.30%, b by 0.56% and c by 0.19%, and the angles too.", "The r²SCAN gap changes by −24 meV when squeezed and by +30 meV when stretched, so dE/d ln V is 1.35 eV and dE/dP is −29.8 meV per GPa.", "The least direct gap changes by −8 meV when squeezed and by −6 meV when stretched. Those make no single slope. The squeezed side alone gives a dE/d ln V of 0.38 eV and the stretched side −0.28, and neither counts as a result."]}, "run_times": {"this_property": ["r²SCAN relaxation in a fixed cell, 9 runs (18 atoms, 160 k-points): from 19 s (3 steps) to 37 s (7 steps) on 16 vCPUs (AMD EPYC), summing to 4.2 min.", "r²SCAN single point with band energies, 3 runs (18 atoms, bands at 61 k-points): from 10 s to 12 s (both of those: 48 k-points) on 16 vCPUs (AMD EPYC), summing to 32 s.", "Together these used 77 vCPU-minutes."]}}